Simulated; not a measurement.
{"formula": "C16H12FeN6S4", "space_group": "P2_1/c", "property": "electric field gradients and quadrupole couplings", "method": {"name": "r²SCAN+rVV10", "program": "dft", "known_error": "In our tests on 74 crystals, none a known magnet or with a U, 83 quadrupole couplings lay typically 10% from the measured ones, but small ones can be far off, and in four salts with nearly degenerate d orbitals Fe's Mössbauer splittings were mostly 1.6 to 3 times too large."}, "notes": ["The gradients are for atoms at rest. Vzz is the tensor's principal value of largest size. A coupling is the size of eQVzz/h, for the isotope's tabulated quadrupole moment Q (Stone, IAEA, INDC(NDS)-0833, 2021). A site's number counts its element's sites in the structure's order.", "The gradients are those of the magnetic state, whose order, uneven filling of the orbitals or slight distortion can give a site a gradient or an asymmetry that the structure's symmetry forbids. Where it makes a site's atoms differ, the largest is given. An NQR line leaves out the hyperfine field of that order, which would split it.", "Our tests had no ²H, and no ¹⁴N in a molecule. Where water or a CH₃, NH₃ or NH₄ group turns, a measured coupling is an average, and can be far smaller.", "The remaining notes are on the crystal's structure and ground state.", "Without a U, r²SCAN+rVV10 can turn an insulating salt or complex with moments into a metal.", "r²SCAN+rVV10 can give a metal moments that are too large, or that the real one lacks, and can choose the wrong order."], "caution": "The crystal's structure or ground state is in some doubt; see the notes after the results.", "values": {"sites": {"Fe": {"Vzz_1e21_V_per_m2": -9.46, "asymmetry": 0.57}, "C1": {"Vzz_1e21_V_per_m2": 2.9, "asymmetry": 0.42}, "C2": {"Vzz_1e21_V_per_m2": -3.31, "asymmetry": 0.03}, "C3": {"Vzz_1e21_V_per_m2": 3.64, "asymmetry": 0.1}, "C4": {"Vzz_1e21_V_per_m2": 2.97, "asymmetry": 0.16}, "C5": {"Vzz_1e21_V_per_m2": 2.71, "asymmetry": 0.14}, "C6": {"Vzz_1e21_V_per_m2": -3.36, "asymmetry": 0.66}, "C7": {"Vzz_1e21_V_per_m2": -3.13, "asymmetry": 0.08}, "C8": {"Vzz_1e21_V_per_m2": -3.45, "asymmetry": 0.67}, "N1": {"Vzz_1e21_V_per_m2": -2.82, "asymmetry": 0.18, "Vzz_axis": "towards a neighbouring C", "isotope": "14N", "quadrupole_coupling_size_MHz": 1.39, "highest_NQR_line_MHz": 1.11}, "N2": {"Vzz_1e21_V_per_m2": -3.41, "asymmetry": 0.17, "Vzz_axis": "towards a neighbouring C", "isotope": "14N", "quadrupole_coupling_size_MHz": 1.69, "highest_NQR_line_MHz": 1.33}, "N3": {"Vzz_1e21_V_per_m2": -2.42, "asymmetry": 0.78, "Vzz_axis": "at 90° to the line to its nearest atom, an H", "isotope": "14N", "quadrupole_coupling_size_MHz": 1.2, "highest_NQR_line_MHz": 1.13}, "H1": {"Vzz_1e21_V_per_m2": 2.76, "asymmetry": 0.09, "isotope": "2H", "quadrupole_coupling_size_MHz": 0.191, "highest_NQR_line_MHz": 0.147}, "H2": {"Vzz_1e21_V_per_m2": 2.97, "asymmetry": 0.15, "isotope": "2H", "quadrupole_coupling_size_MHz": 0.206, "highest_NQR_line_MHz": 0.162}, "H3": {"Vzz_1e21_V_per_m2": 2.8, "asymmetry": 0.08, "isotope": "2H", "quadrupole_coupling_size_MHz": 0.194, "highest_NQR_line_MHz": 0.149}, "H4": {"Vzz_1e21_V_per_m2": 2.86, "asymmetry": 0.08, "isotope": "2H", "quadrupole_coupling_size_MHz": 0.198, "highest_NQR_line_MHz": 0.152}, "H5": {"Vzz_1e21_V_per_m2": 2.73, "asymmetry": 0.08, "isotope": "2H", "quadrupole_coupling_size_MHz": 0.189, "highest_NQR_line_MHz": 0.146}, "H6": {"Vzz_1e21_V_per_m2": 2.8, "asymmetry": 0.07, "isotope": "2H", "quadrupole_coupling_size_MHz": 0.194, "highest_NQR_line_MHz": 0.149}, "S1": {"Vzz_1e21_V_per_m2": 20.6, "asymmetry": 0.1, "isotope": "33S", "quadrupole_coupling_size_MHz": 34.5, "highest_NQR_line_MHz": 17.3}, "S2": {"Vzz_1e21_V_per_m2": 20.9, "asymmetry": 0.19, "isotope": "33S", "quadrupole_coupling_size_MHz": 35.2, "highest_NQR_line_MHz": 17.7}}}, "structure": {"cell": {"a": 5.685, "b": 11.317, "c": 14.687, "beta": 94.76}, "sites": [["Fe", "2a", 0, 0, 0], ["C", "4e", 0.0476, 0.0221, 0.5404], ["C", "4e", 0.0761, 0.6605, 0.6807], ["C", "4e", 0.2571, 0.5219, 0.0909], ["C", "4e", 0.3274, 0.0293, 0.6762], ["C", "4e", 0.396, 0.6153, 0.061], ["C", "4e", 0.41, 0.153, 0.3852], ["C", "4e", 0.4776, 0.6227, 0.4451], ["C", "4e", 0.4795, 0.0127, 0.2719], ["N", "4e", 0.0285, 0.5942, 0.6201], ["N", "4e", 0.2883, 0.5897, 0.4588], ["N", "4e", 0.3516, 0.1015, 0.3037], ["H", "4e", 0.0369, 0.5955, 0.9276], ["H", "4e", 0.2094, 0.1342, 0.2639], ["H", "4e", 0.2271, 0.1018, 0.7015], ["H", "4e", 0.354, 0.6593, -0.0037], ["H", "4e", 0.2965, 0.2237, 0.405], ["H", "4e", 0.421, 0.5204, 0.7049], ["S", "4e", 0.1429, 0.7485, 0.766], ["S", "4e", 0.2599, 0.1689, 0.0752]], "relaxed_in": "r²SCAN+rVV10", "starting_structure": "a measured one from the Crystallography Open Database"}, "ground_state": {"method": "r²SCAN+rVV10", "program": "dft", "energy_above_hull_meV_per_atom": 243, "magnetic_order": "ferromagnetic", "kind_of_order_is_decided_in_this_method": false}, "notes_on_the_results": {"notes": ["By Löwdin's projections, N1's p orbital along the axis of Vzz holds 1.44 electrons, and the two across it 1.27 each on average; N2's p orbital along the axis of Vzz holds 1.45 electrons, and the two across it 1.25 each on average; N3's p orbital along the axis of Vzz holds 1.41 electrons, and the two across it 1.26 each on average. These counts move charge from anions to cations, so they compare only between sites with like neighbours, and to about 0.03 electron. In our tests an imbalance of under 0.2 electron followed the gradient poorly.", "At Fe, C1, C2, C3, C4, C5, C6, C7, C8, H1, H2, H3, H4, H5, H6, S1 and S2, a coarser mesh of k-points may change the gradient by up to a quarter, or by 0.04 × 10²¹ V/m² where it is small.", "The remaining notes are on the crystal's structure and ground state.", "The magnetic order is undecided, since the lowest states are too close to rank with confidence.", "The ground state's Fermi level lies about 0.4 eV above a gap of about 0.8 eV, with 2 electrons between them for every 78 atoms, and about 1.0 eV below a gap of about 0.6 eV, with 8 holes between them for every 78 atoms."]}, "run_times": {"this_property": ["r²SCAN+rVV10 single point with electric field gradients, 2 runs (78 atoms, spin-polarised): 3.1 min (72 k-points) and 4.5 min (120 k-points) on 16 vCPUs (AMD EPYC).", "r²SCAN+rVV10 single point (78 atoms, 108 k-points, spin-polarised): 6.2 min on 16 vCPUs (AMD EPYC).", "Together these used 3.7 vCPU-hours."]}}